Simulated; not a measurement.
{"formula": "FeCu6Zn5", "space_group": "Cmmm", "property": "relaxed structure and formation energy", "method": {"name": "r²SCAN", "program": "dft", "known_error": "On magnetic metals in our tests, it missed measured formation enthalpies by 0.08 eV per atom and volumes by 2% on average. Its competing phases and elements may have used any of our builds. Put on one zero, their energies agreed within 0.13 meV per atom in nine of ten, but about one magnetic run in fifty ended in another state."}, "notes": ["A learned potential took the relaxation's first steps, and DFT finished it. No distortion of lower symmetry was looked for, except any that an order of spins or orbitals brings, so the crystal may be unstable against one.", "The hull is built from a list of measured and predicted phases of these elements, in the same method. Most of those were relaxed by a learned potential and then loosely by DFT, which in a few left the potential's cell as it was.", "In our tests the cohesive energies of 22 transition metals missed by 0.4 eV per atom on average, and a compound carries its elements' errors in proportion.", "The states at the Fermi level are averaged over about 0.1 eV.", "A label such as Cu1 counts that element's sites, in the structure's order.", "The formation energy is relative to ferromagnetic bcc Fe, fcc Cu and hcp Zn.", "Our list of phases has no other structure of this formula, so none was compared.", "r²SCAN puts the magnetic metals Cr, Fe and Co too low in energy beside many of their compounds, so one that has been made can seem unstable, most of all where that element is among its competing phases. In our tests, the formation energies of CoSb, Co₂P, Zr₂Co, HfCo₂, FeGe, FeSi and Cr₃Si lay about 0.1 to 0.2 eV per atom above measured ones, but those of Pt's alloys with Cr or Fe (CrPt₃, FePt, FePt₃ and Fe₃Pt) lay about as far below.", "r²SCAN can give a metal moments that are too large, or that the real one lacks, and can choose the wrong order."], "caution": "Some of these results are doubtful; see the notes after them.", "structure": {"cell": {"a": 4.135, "b": 12.441, "c": 5.776}, "sites": [["Fe", "2a", 0, 0, 0], ["Cu", "4l", 0, 0.5, 0.2488], ["Cu", "8n", 0, 0.1678, 0.2484], ["Zn", "2d", 0, 0, 0.5], ["Zn", "4i", 0, 0.3362, 0], ["Zn", "4j", 0, 0.3344, 0.5]], "relaxed_in": "r²SCAN", "before_relaxation": {"source": "a calculated one from the Alexandria database", "space_group": "Cmmm", "cell": {"a": 3.93, "b": 11.833, "c": 6.646}, "sites": [["Fe", "2a", 0, 0, 0], ["Cu", "4l", 0, 0.5, 0.2492], ["Cu", "8n", 0, 0.164, 0.2475], ["Zn", "2d", 0, 0, 0.5], ["Zn", "4i", 0, 0.3353, 0], ["Zn", "4j", 0, 0.332, 0.5]]}}, "values": {"formation_energy_eV_per_atom": -0.038, "energy_above_hull_meV_per_atom": 57, "cohesive_energy_eV_per_atom": 2.99, "band_gap_eV": 0.0, "states_at_fermi_level_per_eV_per_atom": 0.32, "unenhanced_sommerfeld_coefficient_mJ_per_K2_per_mol_of_atoms": 0.76, "density_g_per_cm3": 8.54, "volume_Å3_per_atom": 12.38, "magnetic_order": "ferromagnetic", "kind_of_order_is_decided_in_this_method": false, "net_moment_μB_per_formula_unit": 3.19, "dimensions_of_bonding": 3, "is_polar": false, "nearest_neighbours_Å": {"Cu–Zn": 2.49, "Fe–Cu": 2.52}, "neighbours": {"Fe": "8 Cu (4 at 2.52 and 4 at 2.53 Å) and 6 Zn (2 at 2.89 and 4 at 2.90 Å)", "Cu1": "6 Zn (2 at 2.49, 2 at 2.52 and 2 at 2.53 Å), 2 Fe at 2.52 Å and 6 Cu (1 at 2.87, 1 at 2.90 and 4 at 2.94 Å)", "Cu2": "7 Zn (2 at 2.52, 3 at 2.53 and 2 at 2.54 Å), 1 Fe at 2.53 Å and 6 Cu (1 at 2.87, 3 at 2.91 and 2 at 2.94 Å)", "Zn1": "8 Cu (4 at 2.53 and 4 at 2.54 Å), 2 Fe at 2.89 Å and 4 Zn at 2.92 Å", "Zn2": "8 Cu (2 at 2.49, 4 at 2.52 and 2 at 2.54 Å), 2 Zn at 2.89 Å and 2 Fe at 2.90 Å", "Zn3": "8 Cu (2 at 2.52 and 6 at 2.53 Å) and 6 Zn (2 at 2.89, 2 at 2.92 and 2 at 2.95 Å)"}, "lowest_mixture_of_other_formulas": [{"formula": "Cu5Zn8", "space_group": "I-43m", "share_of_atoms": 0.513, "formation_energy_eV_per_atom": -0.126, "structure_is_from": "the Materials Project"}, {"formula": "Cu3Zn", "space_group": "Pm-3m", "share_of_atoms": 0.404, "formation_energy_eV_per_atom": -0.076, "structure_is_by_analogy": true}, {"formula": "Fe", "share_of_atoms": 0.083}], "energy_above_that_mixture_meV_per_atom": 57}, "notes_on_the_results": {"notes": ["The crystal's relaxation moved far from the starting structure.", "The magnetic order is undecided, since the states that were compared may fill their orbitals differently."]}, "run_times": {"relaxation_and_ground_state": ["The learned potential PET-OMat, first guess at the structure, which DFT may not use (12 atoms): 8 s on 4 vCPUs (Intel Xeon).", "r²SCAN single point, 2 runs (12 atoms, spin-polarised): 27 s (72 k-points) and 65 s (288 k-points, light settings) on 4 vCPUs (AMD EPYC).", "r²SCAN single point, 8 runs (spin-polarised): from 12 s (12 atoms, 300 k-points, light settings) to 60 s (24 atoms, 160 k-points, light settings) on 16 vCPUs, summing to 5.3 min.", "r²SCAN single point (24 atoms, 300 k-points, spin-polarised): 5.0 min on 32 vCPUs (Intel Xeon).", "r²SCAN relaxation (12 atoms, 240 k-points, spin-polarised, 9 steps): 3.1 min on 16 vCPUs (Intel Xeon).", "r²SCAN relaxation (24 atoms, 300 k-points, spin-polarised, 6 steps): 17 min on 32 vCPUs (Intel Xeon).", "r²SCAN single point (12 atoms, 300 k-points, light settings): 10 s on 4 vCPUs (AMD EPYC).", "r²SCAN single point, 6 runs (24 atoms, spin-polarised): from 14 s (150 k-points, light settings) to 45 s (300 k-points) on 16 vCPUs, summing to 2.6 min.", "r²SCAN relaxation, 4 runs (spin-polarised): from 42 s (24 atoms, 180 k-points, 10 steps) to 2.8 min (24 atoms, 300 k-points, 5 steps) on 16 vCPUs, summing to 7.3 min.", "r²SCAN single point with band energies (12 atoms, 600 k-points, bands at 244 k-points, spin-polarised): 20 s on 16 vCPUs (AMD EPYC).", "Together these used 17 vCPU-hours."]}}